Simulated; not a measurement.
{"formula": "Rb4U3NpO12", "space_group": "I4/mmm", "property": "a calculation that gave no result", "of": {"calculation": "an absorption spectrum", "settings": {"gap": "HSE06", "wavelength": 589, "thickness": 500}}, "method": {"name": "an absorption spectrum, for the crystal as relaxed in r²SCAN+U (U = 1 eV on uranium)", "program": "dft"}, "notes": ["The remaining notes are on the crystal's structure and ground state.", "A partly filled 5f shell has several states in r²SCAN, and a calculation can end in one that is up to 0.1 eV per atom above the lowest, with another gap and another ranking of the magnetic orders. An order of the 5f electrons can distort a crystal far more here than it really does: in our tests it strained a cubic one by 3.5%.", "The ground state's moments on uranium and neptunium are the spins alone, without the orbital moments that spin–orbit coupling brings. The real moments on uranium and neptunium, and their order, may be quite different, or they may vanish.", "r²SCAN puts the filled 5f levels of neptunium too high and the empty ones too low, so the real gap may be much wider than r²SCAN's, as it was by 1.5 to 2 eV in our tests of three dioxides.", "With spin–orbit coupling a gap in r²SCAN+U is usually too narrow, so it needn't be nearer the real one than the gap without.", "r²SCAN+U can choose the wrong magnetic order, or give one to a crystal that really has none."], "caution": "The crystal's structure or ground state is in some doubt; see the notes after the results.", "structure": {"cell": {"a": 8.662, "c": 8.687}, "sites": [["Rb", "8f", 0.25, 0.25, 0.25], ["U", "2a", 0, 0, 0], ["U", "4c", 0, 0.5, 0], ["Np", "2b", 0, 0, 0.5], ["O", "4d", 0, 0.5, 0.25], ["O", "4e", 0, 0, 0.2389], ["O", "8i", 0.2558, 0, 0], ["O", "8j", 0.2564, 0.5, 0]], "relaxed_in": "r²SCAN+U (U = 1 eV on uranium)", "starting_structure": "a calculated one from the Alexandria database"}, "ground_state": {"method": "r²SCAN+U", "program": "dft", "energy_above_hull_meV_per_atom": 12, "magnetic_order": "antiferromagnetic"}, "notes_on_the_results": {"notes": ["The electrons settled in another state when the spectrum was calculated.", "The remaining notes are on the crystal's structure and ground state.", "The crystal's relaxation began in space group Im-3m with 20 atoms in the primitive cell, and didn't keep that symmetry.", "The ground state's band edges weren't searched for again with spin–orbit coupling, so its gap with that may be too wide."]}, "run_times": {"this_calculation": ["HSE06 single point with band energies, 2 runs (40 atoms, 3×3×3 k-mesh, bands at 6 k-points, spin-polarised): 18 to 30 min each on 32 vCPUs (Intel Xeon).", "PBEsol+U single point, 2 runs (40 atoms, 4 k-points, spin-polarised): 44 to 80 s each on 4 vCPUs (Intel Xeon).", "PBEsol+U search for the lowest filling of the orbitals (40 atoms, 4 k-points, spin-polarised, light settings): 14 min on 4 vCPUs (Intel Xeon).", "r²SCAN+U single point with independent-particle optics (40 atoms, 54 k-points, 229 empty bands, k·p interpolation between the k-points, spin-polarised): 69 min on 16 vCPUs (Intel Xeon).", "Together these used 45 vCPU-hours."]}}